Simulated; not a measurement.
{"series": "added H (1/16 for each (1×1) cell), on bare fcc (100) faces of the class: metal", "what_changes": "the material, and with it the slab's cell and thickness", "about": "These values are gathered from the members' own records, and the series may have further members that aren't given here. A pair of members is compared in the methods that have both. The methods disagree on it if two put it in opposite orders, each by more than any stated margin, and it's otherwise too close to tell if one is within that margin. Signs are counted likewise. A percentage is null where the mean size is within the margin. Agreement between methods doesn't show that they're right.", "quantities": [{"quantity": "the mean energy of 1/2 H₂(g) → H(surface), in eV", "methods_and_checks": [{"for": ["bare Ag(100), at 0.8 per nm²", "bare Al(100), at 0.8 per nm²", "bare Au(100), at 0.7 per nm²", "bare Cu(100), at 1.0 per nm²", "bare Ir(100), at 0.9 per nm²", "bare Pd(100), at 0.8 per nm²", "bare Rh(100), at 0.9 per nm²"], "about": "r²SCAN+rVV10, on the lowest structures that a search on learned potentials and DFT's relaxations found. A mean or a change counts from the starting surface. RPBE and rev-vdW-DF2 are single points on the r²SCAN+rVV10 structures and lattice, and of those only rev-vdW-DF2 has dispersion. The cell keeps the untreated lattice, so a modified layer can be strained. Energies have no zero-point, thermal or spin–orbit terms, and none is a barrier. Against measurements, r²SCAN+rVV10 overbound atoms on metals by a mean 12% of their bonds (28% for halogens), where RPBE erred by 5%, and its shifts of levels were off by 38%. Both missed our marks."}, {"for": ["bare Ni(100), at 1.0 per nm²"], "about": "r²SCAN+rVV10, on the lowest structures that a search on learned potentials and DFT's relaxations found. A mean or a change counts from the starting surface. The cell keeps the untreated lattice, so a modified layer can be strained. Energies have no zero-point, thermal or spin–orbit terms, and none is a barrier. Against measurements, r²SCAN+rVV10 overbound atoms on metals by a mean 12% of their bonds (28% for halogens), where RPBE erred by 5%, and its shifts of levels were off by 38%. Both missed our marks."}], "members": [{"member": "bare Ag(100), at 0.8 per nm²", "note": "The added atoms lie on the surface, and break none of its back bonds.", "r²SCAN+rVV10": 0.2, "RPBE": 0.48, "rev-vdW-DF2": 0.32}, {"member": "bare Al(100), at 0.8 per nm²", "note": "The added atoms lie on the surface, and break none of its back bonds.", "r²SCAN+rVV10": 0.04, "RPBE": 0.21, "rev-vdW-DF2": 0.08}, {"member": "bare Au(100), at 0.7 per nm²", "note": "The added atoms lie on the surface, and break none of its back bonds.", "r²SCAN+rVV10": 0.02, "RPBE": 0.27, "rev-vdW-DF2": 0.11}, {"member": "bare Cu(100), at 1.0 per nm²", "note": "The added atoms lie on the surface, and break none of its back bonds.", "r²SCAN+rVV10": -0.29, "RPBE": 0.05, "rev-vdW-DF2": -0.1}, {"member": "bare Ir(100), at 0.9 per nm²", "note": "The added atoms lie on the surface, and break none of its back bonds.", "r²SCAN+rVV10": -0.78, "RPBE": -0.5, "rev-vdW-DF2": -0.63}, {"member": "bare Ni(100), at 1.0 per nm²", "note": "The added atoms lie on the surface, and break none of its back bonds. Its own record lists a doubt.", "r²SCAN+rVV10": -0.61, "RPBE": -0.35, "rev-vdW-DF2": -0.49}, {"member": "bare Pd(100), at 0.8 per nm²", "note": "The added atoms lie on the surface, and break none of its back bonds. Its own record lists a doubt.", "r²SCAN+rVV10": -0.57, "RPBE": -0.29, "rev-vdW-DF2": -0.47}, {"member": "bare Rh(100), at 0.9 per nm²", "note": "The added atoms lie on the surface, and break none of its back bonds. Its own record lists a doubt.", "r²SCAN+rVV10": -0.64, "RPBE": -0.34, "rev-vdW-DF2": -0.51}], "agreement": {"margin": 0.03, "RPBE against r²SCAN+rVV10": {"on_each_member's_sign": {"agree": 6, "disagree": 1, "too_close_to_tell": 1}, "on_each_pair's_order": {"agree": 26, "disagree": 0, "too_close_to_tell": 2}, "mean_difference": 0.27, "mean_absolute_difference_as_percent_of_the_mean_size": 68.6, "mean_absolute_difference_in_changes_between_members_as_percent_of_their_mean_size": 12.1}, "rev-vdW-DF2 against r²SCAN+rVV10": {"on_each_member's_sign": {"agree": 7, "disagree": 0, "too_close_to_tell": 1}, "on_each_pair's_order": {"agree": 25, "disagree": 0, "too_close_to_tell": 3}, "mean_difference": 0.117, "mean_absolute_difference_as_percent_of_the_mean_size": 29.8, "mean_absolute_difference_in_changes_between_members_as_percent_of_their_mean_size": 11.6}}}, {"quantity": "the change of the work function, in eV", "methods_and_checks": [{"for": ["bare Ag(100), at 0.8 per nm²", "bare Al(100), at 0.8 per nm²", "bare Au(100), at 0.7 per nm²", "bare Cu(100), at 1.0 per nm²", "bare Ir(100), at 0.9 per nm²", "bare Pd(100), at 0.8 per nm²", "bare Rh(100), at 0.9 per nm²"], "about": "r²SCAN+rVV10, on the lowest structures that a search on learned potentials and DFT's relaxations found. A mean or a change counts from the starting surface. RPBE and rev-vdW-DF2 are single points on the r²SCAN+rVV10 structures and lattice, and of those only rev-vdW-DF2 has dispersion. The cell keeps the untreated lattice, so a modified layer can be strained. Energies have no zero-point, thermal or spin–orbit terms, and none is a barrier. Against measurements, r²SCAN+rVV10 overbound atoms on metals by a mean 12% of their bonds (28% for halogens), where RPBE erred by 5%, and its shifts of levels were off by 38%. Both missed our marks."}, {"for": ["bare Ni(100), at 1.0 per nm²"], "about": "r²SCAN+rVV10, on the lowest structures that a search on learned potentials and DFT's relaxations found. A mean or a change counts from the starting surface. The cell keeps the untreated lattice, so a modified layer can be strained. Energies have no zero-point, thermal or spin–orbit terms, and none is a barrier. Against measurements, r²SCAN+rVV10 overbound atoms on metals by a mean 12% of their bonds (28% for halogens), where RPBE erred by 5%, and its shifts of levels were off by 38%. Both missed our marks."}], "members": [{"member": "bare Ag(100), at 0.8 per nm²", "r²SCAN+rVV10": -0.01, "RPBE": 0.0, "rev-vdW-DF2": -0.01}, {"member": "bare Al(100), at 0.8 per nm²", "r²SCAN+rVV10": -0.01, "RPBE": -0.01, "rev-vdW-DF2": -0.01}, {"member": "bare Au(100), at 0.7 per nm²", "r²SCAN+rVV10": 0.0, "RPBE": 0.01, "rev-vdW-DF2": 0.0}, {"member": "bare Cu(100), at 1.0 per nm²", "r²SCAN+rVV10": 0.0, "RPBE": 0.0, "rev-vdW-DF2": 0.0}, {"member": "bare Ir(100), at 0.9 per nm²", "r²SCAN+rVV10": 0.0, "RPBE": 0.0, "rev-vdW-DF2": -0.01}, {"member": "bare Ni(100), at 1.0 per nm²", "note": "Its own record lists a doubt.", "r²SCAN+rVV10": 0.0, "RPBE": 0.01, "rev-vdW-DF2": 0.01}, {"member": "bare Pd(100), at 0.8 per nm²", "note": "Its own record lists a doubt.", "r²SCAN+rVV10": 0.05, "RPBE": 0.04, "rev-vdW-DF2": 0.04}, {"member": "bare Rh(100), at 0.9 per nm²", "note": "Its own record lists a doubt.", "r²SCAN+rVV10": 0.04, "RPBE": 0.04, "rev-vdW-DF2": 0.03}], "agreement": {"margin": 0.03, "RPBE against r²SCAN+rVV10": {"on_each_member's_sign": {"agree": 2, "disagree": 0, "too_close_to_tell": 6}, "on_each_pair's_order": {"agree": 8, "disagree": 0, "too_close_to_tell": 20}, "mean_difference": 0.0025, "mean_absolute_difference_as_percent_of_the_mean_size": null, "mean_absolute_difference_in_changes_between_members_as_percent_of_their_mean_size": null}, "rev-vdW-DF2 against r²SCAN+rVV10": {"on_each_member's_sign": {"agree": 1, "disagree": 0, "too_close_to_tell": 7}, "on_each_pair's_order": {"agree": 8, "disagree": 0, "too_close_to_tell": 20}, "mean_difference": -0.0025, "mean_absolute_difference_as_percent_of_the_mean_size": null, "mean_absolute_difference_in_changes_between_members_as_percent_of_their_mean_size": null}}}]}